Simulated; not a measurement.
{"formula": "Sr2Cu2ZrS5", "space_group": "C2/m", "property": "band gap under pressure", "method": {"name": "r²SCAN, from cells of slightly less and more volume with the shape and atoms relaxed, at 0 K", "program": "dft", "known_error": "In our tests of r²SCAN on nine mostly stiff crystals without moments, the gap's dE/d ln V was on average 1.0 eV from the measured one and its dE/dP 7 meV per GPa, though a soft crystal's error per GPa can be many times that."}, "notes": ["The remaining notes are on the crystal's structure and ground state.", "r²SCAN puts Cu's and Ag's filled d levels too high, so such a compound's gap is typically 0.6 to 1.1 eV too narrow, and can close."], "structure": {"cell": {"a": 13.078, "b": 3.877, "c": 9.118, "beta": 116.47}, "sites": [["Sr", "4i", 0.1741, 0, 0.7021], ["Cu", "4i", 0.4444, 0, 0.7079], ["Zr", "2a", 0, 0, 0], ["S", "2d", 0, 0.5, 0.5], ["S", "4i", 0.1536, 0, 0.3011], ["S", "4i", 0.385, 0, 0.057]], "relaxed_in": "r²SCAN", "starting_structure": "a calculated one, made by putting other elements into a structure from the Materials Project or the Crystallography Open Database and relaxing it with the learned potential PET-OMat"}, "values": {"gap_slope_with_pressure_meV_per_GPa": -37.4, "gap_slope_with_log_volume_eV": 2.32, "least_direct_gap_slope_with_log_volume_eV": 1.63, "hydrostatic_bulk_modulus_GPa": 61.9}, "ground_state": {"method": "r²SCAN", "program": "dft", "energy_above_hull_meV_per_atom": 0, "band_gap_eV": 0.29, "magnetic_order": "none"}, "notes_on_the_results": {"notes": ["With 1% less and more volume (steps of 0.01 in ln V), and the shape and atoms relaxed, the pressure changes by +0.64 and −0.60 GPa, which is a bulk modulus of 61.9 GPa. Each 1% of volume changes a by 0.32%, b by 0.25% and c by 0.39%, and the angles too.", "The r²SCAN gap changes by −22 meV when squeezed and by +24 meV when stretched, so dE/d ln V is 2.32 eV and dE/dP is −37.4 meV per GPa.", "The least direct gap changes by −16 meV when squeezed and by +17 meV when stretched, so its dE/d ln V is 1.63 eV and its dE/dP is −26.4 meV per GPa."]}, "run_times": {"this_property": ["r²SCAN relaxation in a fixed cell, 7 runs (10 atoms, 200 k-points): from 8 s (1 step) to 19 s (4 steps) on 16 vCPUs, summing to 1.7 min.", "r²SCAN single point with band energies, 3 runs (10 atoms, 108 k-points, bands at 168 k-points): 11 to 12 s each on 16 vCPUs (AMD EPYC), summing to 34 s.", "Together these used 36 vCPU-minutes."]}}